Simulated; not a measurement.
{"material": "amorphous Ga₂O₃", "defect": "P in place of O", "method": "These results are calculated by density functional theory, in the hybrid HSE06 unless a key names another functional. The film is modelled by 6 periodic cells, with no surface, which were chosen from 8 for a low energy and a wide gap. First the learned potential PET-MAD-S 1.6 quenched them from the melt at about 50 K/ps, with springs to keep hot anions from pairing. r²SCAN then aged each by keeping whichever of over 100 local disturbances lowered it, and r²SCAN+rVV10 relaxed it to zero stress. Plain r²SCAN then relaxed its atoms once more. Each site is a random O atom of a cell. The film only relaxes about the defect, and isn't melted or annealed with it, so an impurity that was there during growth may be bonded otherwise. Our plane-wave PAW DFT code relaxed each charge at fixed volume and spin, first in r²SCAN (500 eV) from distorted starts and from the neighbouring charges' structures, and then in HSE06 (450 eV) from the best of those, at the k-point (¼, ¼, ¼), with Γ too for the band edges. Spin–orbit coupling and zero-point motion are left out. Charged cells have Kumagai and Oba's correction, and vertical levels that of Gake et al., both in our own code, with the film's dielectric constants from perturbation theory in r²SCAN, at Γ in one to three of its cells.", "known_error": "In our tests, mostly on vacancies, H and main-group guests in oxides and nitrides, a site's thermodynamic level in HSE06 moved by 0.05 eV in VASP at the same structures (root mean square), by 0.2 in a cell four times as large, and by 0.2 with 60% more starts, which moved a mean of six sites by 0.1. Most hardly moved, and a few by 1 eV or more. Those starts moved HSE06's vertical levels by 0.4 eV, and formation energies in both HSE06 and r²SCAN by 0.2, apart from two sites in Si₃N₄. Where we compared them, HSE06's gaps of such cells lay from about 1.5 eV under measured ones (SiO₂ and AlN) to about 1 over (Nb₂O₅), so whether a level near an edge is in a real film's gap isn't settled.", "check_against_measurements": "In HSE06, eleven vertical levels in amorphous oxides were 0.9 eV from measured absorption, photoemission and detrapping energies (root mean square), which misses our bar of 0.6, though an absorption also has the attraction that these leave out. The error in a change was 1.2 eV, against 2.1 for predicting none. HSE06's thermodynamic levels in two silicate glasses failed against redox potentials in melts: under 80% of pairs were in order, and changes were worse than predicting none. A melt compensates each charge and these cells don't, and the errors follow the defect's charge, by about 1 eV for each unit.", "definitions": "A level is the Fermi level at which two relaxed charges are equal in energy, whatever barrier lies between them. A vertical level keeps the atoms of its first charge, and has no attraction between electron and hole. Each method's edges are its own highest filled and lowest empty levels of the same cell with nothing added. They can be tail states, and they and the film's own traps can lie on the miscoordinated atoms that a fast quench leaves. U is the level at which a charge gains an electron less that at which it loses one. It is given only at sites where every carrier is on or beside the defect, so its mean needn't be the difference of the mean levels. A carrier counts as spread if under about half of it lies in a sphere of 15 atoms' volume. So small a cell can't hold a shallow, hydrogen-like state. A state with no unpaired electron is spin-restricted. Each method has its own state of each charge, which is the lowest that it found, except that one with a spread carrier has to be 0.7 eV lower to count, and one with a carrier trapped elsewhere 0.5 eV. Charges that weren't tried can be lower, as the film itself can trap further carriers. A bond is any contact within 0.45 Å of the covalent radii's sum that no third atom bridges at over 80°. Formation energies have the Fermi level at the method's own valence edge, and exchange atoms with black P and O₂ molecules. They leave out what the glass itself gained, where undoing the defect shows a gain. An atom's spin or share is that in its Voronoi cell.", "charges_tried": ["+1", "0", "−1"], "site": "5 of 6", "place_angstrom": [2.17, 1.97, 0.94], "bonds_of_the_O_that_was_there_in_r2scan": "Ga at 1.88, Ga at 1.94, Ga at 2.04 Å", "the_host_cells_atoms_by_number_of_bonds_in_r2scan": {"Ga": {"4": 17, "5": 22, "6": 3}, "O": {"2": 1, "3": 54, "4": 8}}, "structure_before_relaxing_made_from_the_r2scan_host": {"lattice_angstrom": [[10.882, 0.037, -0.084], [0.038, 10.499, -0.013], [-0.081, -0.012, 10.532]], "positions_angstrom": {"Ga1": [6.39, 2.27, 8.42], "Ga2": [7.03, 3.82, 4.78], "Ga3": [2.25, 4.35, 4.91], "Ga4": [0.13, 8.71, 8.74], "Ga5": [3.5, 2.39, 10.21], "Ga6": [4.71, 9.32, 2.86], "Ga7": [4.74, 5.57, 3.38], "Ga8": [6.81, 8.85, 5.44], "Ga9": [7.49, 9.39, 2.06], "Ga10": [9.65, 9.71, 4.56], "Ga11": [5.75, 0.45, 0.28], "Ga12": [3.3, 2.16, 6.96], "Ga13": [8.71, 1.4, 6.09], "Ga14": [9.72, 4.22, 1.78], "Ga15": [6.18, 3.78, 1.15], "Ga16": [8.01, 6.52, 3.33], "Ga17": [10.08, 4.19, 5.67], "Ga18": [5.25, 7.58, 8.38], "Ga19": [0.63, 6.13, 3.08], "Ga20": [3.73, 9.44, 6.24], "Ga21": [4.33, 2.37, 3.46], "Ga22": [3.18, 7.29, 1.44], "Ga23": [5.77, 1.2, 5.47], "Ga24": [9.52, 2.74, 8.77], "Ga25": [3.07, 5.84, 9.56], "Ga26": [6.02, 7.25, 0.77], "Ga27": [4.87, 4.76, 6.8], "Ga28": [2.9, 10.19, 8.76], "Ga29": [0.58, 1.2, -0.06], "Ga30": [8.49, 0.08, 9.2], "Ga31": [8.65, 1.69, 1.49], "Ga32": [2.4, 0.4, 1.94], "Ga33": [0.32, 1.85, 3.88], "Ga34": [8.45, 7.88, 9.49], "Ga35": [7.88, 5.08, 9.71], "Ga36": [0.38, 5.89, -0.16], "Ga37": [10.35, 8.97, 1.28], "Ga38": [7.83, 6.4, 6.58], "Ga39": [0.29, 7.05, 6.09], "Ga40": [1.63, 9.01, 3.83], "Ga41": [1.24, 3.59, 8.26], "Ga42": [2.48, 4.13, 1.76], "O43": [3.3, 8.77, 4.62], "O44": [4.2, 0.75, 2.54], "O45": [6.68, 0.57, 9.2], "O46": [1.09, 10.23, 9.18], "O47": [3.31, 4.25, 0.1], "O48": [1.93, 6.86, 0.17], "O49": [5.47, 10.03, 6.07], "O50": [6.59, 7.87, 9.62], "O51": [7.78, 3.4, 8.97], "O52": [6.71, 4.86, 6.34], "O53": [6.95, 1.89, 6.66], "O54": [4.81, 3.92, 2.36], "O55": [4.06, 1.87, 5.28], "O56": [8.02, 7.46, 4.92], "O57": [10.19, 2.4, 2.28], "O58": [9.59, 5.05, 0.06], "O59": [0.23, 2.86, 9.76], "O60": [0.67, 10.34, 1.18], "O61": [6.36, 7.61, 6.83], "O62": [7.96, 3.42, 1.56], "O63": [9.43, 1.32, -0.16], "O64": [10.18, 0.94, 4.99], "O65": [4.86, 3.08, 7.71], "O66": [0.5, 3.53, 4.64], "O67": [2.97, 9.03, 2.12], "O68": [3.84, 8.72, 7.99], "O69": [7.64, 7.46, 1.82], "O70": [0.21, 8.63, 5.06], "O71": [11.5, 7.93, 2.47], "O72": [10.33, 7.66, 10.18], "O73": [4.34, 5.92, 8.11], "O74": [3.88, 0.43, 10.1], "O75": [8.68, 3.15, 5.12], "O76": [9.2, 9.07, 8.25], "O77": [1.01, 7.71, 7.57], "O78": [4.12, 4.98, 5.07], "O79": [0.69, 4.83, 1.65], "O80": [2.37, 3.75, 6.66], "O81": [9.24, 1.18, 7.84], "O82": [6.21, 2.33, 4.04], "O83": [9.22, -0.9, 2.78], "O84": [6.7, 5.23, 3.6], "O85": [2.81, 5.82, 2.65], "O86": [6.5, 5.37, 0.25], "O87": [10.45, 3.56, 7.34], "O88": [1.27, 6.02, 4.84], "O89": [5.7, 9.27, 1.15], "O90": [4.94, 7.18, 2.47], "O91": [2.6, 3.2, 3.38], "O92": [2.5, 2.25, 8.68], "O93": [1.51, 0.41, 3.61], "O94": [8.66, 9.34, 0.27], "O95": [6.35, 9.35, 3.68], "O96": [9.68, 5.94, 6.08], "O97": [2.8, 0.35, 7.02], "O98": [7.14, 0.73, 1.64], "O99": [4.34, 7.11, -0.1], "O100": [8.36, 6.29, 8.43], "O101": [9.62, 5.59, 3.08], "O102": [5.41, 2.44, 10.53], "O103": [1.34, 5.28, 8.9], "O104": [8.18, 10.11, 5.59], "P105": [2.17, 1.97, 0.94]}}, "gap_in_hse06_ev": 3.75, "gap_in_r2scan_ev": 2.52, "levels": [{"charges": "+1/0", "above_valence_edge_in_hse06_ev": 3.6, "below_conduction_edge_in_hse06_ev": 0.16, "above_valence_edge_in_r2scan_ev": 2.75}, {"charges": "0/−1", "above_valence_edge_in_hse06_ev": 2.46, "below_conduction_edge_in_hse06_ev": 1.29, "above_valence_edge_in_r2scan_ev": 1.7}, {"charges": "+1/−1", "above_valence_edge_in_hse06_ev": 3.03, "below_conduction_edge_in_hse06_ev": 0.72, "above_valence_edge_in_r2scan_ev": 2.22}], "vertical_levels": [{"from_charge": "0", "to_charge": "+1", "above_valence_edge_in_hse06_ev": 0.93, "below_conduction_edge_in_hse06_ev": 2.82}, {"from_charge": "0", "to_charge": "−1", "above_valence_edge_in_hse06_ev": 3.77, "below_conduction_edge_in_hse06_ev": -0.02, "notes_on_hse06": ["Here it lies within the conduction band."]}, {"from_charge": "−1", "to_charge": "0", "above_valence_edge_in_hse06_ev": 1.33, "below_conduction_edge_in_hse06_ev": 2.42}], "u_by_charge_in_hse06_ev": {"0": -1.14}, "states_in_hse06": [{"charge": "+1", "unpaired_electrons": 0, "carriers": "on or beside the defect", "lowest_of_the_charges_tried_at_fermi_levels": "below 3.03 eV", "formation_energy_in_r2scan_ev": 3.77, "correction_included_in_hse06_ev": 0.22, "bonds_of_the_added_P": "O at 1.69, Ga at 2.30, Ga at 2.35, Ga at 2.35 Å", "new_bonds_between_anions": ["O92–P105 at 1.69 Å"], "unpaired_electrons_tried_in_either_method": [0, 2], "starts": {"HSE06": 1, "r²SCAN": 17}, "largest_force_ev_per_angstrom": 0.02, "relaxed_positions_of_atoms_that_moved_over_0.15_angstrom": {"Ga1": [6.68, 2.01, 8.06], "Ga2": [6.94, 3.67, 4.77], "Ga4": [0.13, 8.46, 8.79], "Ga5": [4.3, 3.25, 9.74], "Ga11": [5.61, 0.57, 0.52], "Ga12": [3.55, 2.07, 6.83], "Ga13": [8.62, 1.35, 5.89], "Ga15": [6.27, 3.89, 1.48], "Ga21": [4.21, 2.38, 3.37], "Ga22": [3.08, 7.38, 1.36], "Ga23": [5.78, 0.86, 4.97], "Ga24": [9.45, 2.72, 8.62], "Ga25": [3.02, 6.02, 9.48], "Ga28": [3.0, 10.01, 8.96], "Ga29": [0.42, 0.87, -0.36], "Ga30": [8.34, 0.03, 9.29], "Ga32": [2.56, 0.36, 1.6], "Ga41": [1.15, 3.46, 8.15], "Ga42": [2.65, 4.24, 1.68], "O43": [3.32, 8.92, 4.7], "O45": [6.55, 0.58, 9.28], "O46": [1.17, 9.9, 9.11], "O47": [3.72, 4.7, 0.09], "O48": [1.87, 7.01, -0.01], "O49": [5.53, 10.06, 6.32], "O51": [7.69, 3.38, 8.85], "O53": [6.74, 1.94, 6.2], "O54": [4.65, 4.04, 2.39], "O55": [4.06, 1.67, 5.15], "O56": [7.79, 7.4, 4.88], "O58": [9.69, 4.69, -0.12], "O59": [0.28, 1.92, 8.62], "O60": [0.6, 10.2, 1.04], "O63": [9.41, 1.41, -0.29], "O65": [4.89, 3.05, 7.89], "O66": [0.49, 3.37, 4.86], "O72": [10.2, 7.48, 10.26], "O74": [3.77, 0.06, 10.46], "O77": [0.85, 7.31, 7.67], "O80": [2.43, 3.54, 6.77], "O81": [8.62, 1.27, 7.75], "O82": [6.11, 2.35, 3.78], "O83": [9.23, -1.07, 2.81], "O84": [6.66, 5.11, 3.52], "O87": [10.27, 3.95, 7.46], "O89": [5.79, 9.28, 1.3], "O90": [4.99, 7.25, 2.62], "O92": [2.68, 2.4, 9.5], "O93": [1.55, 0.45, 3.41], "O95": [6.21, 9.73, 3.92], "O96": [9.57, 5.99, 5.89], "O97": [2.99, 0.45, 7.34], "O99": [4.33, 7.29, -0.06], "O102": [5.49, 2.5, 10.86], "O103": [1.42, 4.98, 9.11], "P105": [1.99, 2.33, 0.47]}}, {"charge": "0", "unpaired_electrons": 1, "carriers": "on or beside the defect", "formation_energy_in_r2scan_ev": 6.52, "bonds_of_the_added_P": "Ga at 2.19, Ga at 2.28, Ga at 2.38, Ga at 2.51 Å", "atoms_with_most_spin": [{"atom": "P105", "spin": 0.61}, {"atom": "O74", "spin": 0.13, "from_the_added_atom_angstrom": 2.7, "bonds": "Ga at 1.83, Ga at 1.91, Ga at 2.11 Å"}], "unpaired_electrons_tried_in_either_method": [1], "starts": {"HSE06": 1, "r²SCAN": 16}, "largest_force_ev_per_angstrom": 0.031, "relaxed_positions_of_atoms_that_moved_over_0.15_angstrom": {"Ga5": [3.88, 2.8, 9.78], "Ga6": [4.83, 9.43, 2.73], "Ga8": [6.67, 8.79, 5.39], "Ga10": [9.4, 9.61, 4.59], "Ga20": [3.54, 9.4, 6.27], "Ga25": [3.03, 6.01, 9.5], "Ga28": [2.9, 10.36, 8.78], "Ga32": [2.31, 0.21, 2.19], "Ga33": [0.2, 1.75, 3.93], "Ga40": [1.39, 8.91, 4.08], "Ga42": [2.67, 4.24, 1.72], "O43": [2.88, 8.43, 4.95], "O44": [4.18, 0.69, 2.9], "O47": [3.51, 4.49, -0.01], "O49": [5.23, 9.96, 5.78], "O55": [4.11, 2.11, 5.38], "O64": [9.97, 0.86, 4.93], "O65": [4.81, 3.15, 7.97], "O66": [0.52, 3.39, 4.7], "O67": [3.08, 8.99, 2.25], "O68": [3.84, 8.87, 8.06], "O70": [-0.08, 8.53, 5.19], "O73": [4.26, 6.05, 8.05], "O74": [4.0, 0.7, 9.95], "O80": [2.44, 3.91, 6.71], "O88": [1.15, 5.93, 4.88], "O93": [1.38, 0.28, 3.79], "O95": [6.41, 9.21, 3.57], "O99": [4.34, 7.25, -0.16], "O102": [5.62, 2.53, 10.51], "O104": [7.97, 10.11, 5.61]}}, {"charge": "−1", "unpaired_electrons": 0, "lowest_of_the_charges_tried_at_fermi_levels": "above 3.03 eV", "formation_energy_in_r2scan_ev": 8.22, "correction_included_in_hse06_ev": 0.07, "bonds_of_the_added_P": "Ga at 2.17, Ga at 2.25, Ga at 2.25, Ga at 2.28 Å", "unpaired_electrons_tried_in_either_method": [0], "starts": {"HSE06": 1, "r²SCAN": 11}, "largest_force_ev_per_angstrom": 0.019, "relaxed_positions_of_atoms_that_moved_over_0.15_angstrom": {"Ga5": [3.62, 2.52, 10.17], "Ga6": [4.84, 9.43, 2.72], "Ga10": [9.44, 9.6, 4.59], "Ga20": [3.57, 9.42, 6.25], "Ga24": [9.52, 2.77, 8.57], "Ga32": [2.33, 0.23, 2.15], "Ga40": [1.41, 8.92, 4.07], "Ga42": [2.57, 4.25, 1.78], "O43": [2.92, 8.45, 4.92], "O44": [4.22, 0.7, 2.79], "O47": [3.52, 4.45, 0.1], "O49": [5.28, 9.96, 5.79], "O59": [0.15, 2.8, 9.61], "O60": [0.64, 10.18, 1.17], "O64": [10.0, 0.86, 4.91], "O67": [3.09, 8.99, 2.23], "O70": [-0.04, 8.55, 5.2], "O74": [4.03, 0.52, 9.96], "O78": [4.15, 5.13, 5.11], "O88": [1.16, 5.94, 4.91], "O90": [5.0, 7.08, 2.35], "O91": [2.76, 3.4, 3.52], "O93": [1.38, 0.27, 3.77], "O95": [6.41, 9.19, 3.57], "O102": [5.53, 2.5, 10.4], "O104": [8.0, 10.11, 5.6], "P105": [2.06, 2.13, 1.13]}}]}